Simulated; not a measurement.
{"material": "amorphous Hf₅₅Nb₂₅Mg₁₂Al₈ oxide", "family": "amorphous high-κ oxides", "design": {"base": "Hf", "second": "Mg", "second_percent": 12, "third": "Al", "third_percent": 8, "fourth": "Nb", "fourth_percent": 25, "nitrogen": 0}, "nominal_atomic_percent": {"Al": 2.7, "Hf": 18.55, "Mg": 4.05, "Nb": 8.43, "O": 66.27}, "method": "One cell of this glass, which learned potentials quenched from the melt and DFT then relaxed. One cell's values scatter about the glass's. Springs kept the hot anions from pairing. So fast a quench leaves more disorder than a real glass has, and the composition may really crystallise or unmix. VASP then calculated the cells in r²SCAN+rVV10 at one k-point, without spin. A cell counts as relaxed if no force is over 0.15 eV/Å. A learned potential proposes how the ions follow a strain or a field, and directions in which it slides are pinned. That can leave one cell's modulus a fifth too high. The moduli are Voigt's averages, an upper bound. Neighbours are counted within 1.32 times the cation's usual distance to its three nearest anions, and their means are over the cations. The mean bond length averages each kind of bond's median. The formation energy is from the elements' crystals and molecules, whose runs had their own cutoff and k-meshes, with no correction. The electrons' responses are plain r²SCAN's. The spectrum is of independent electrons on a finer mesh, with the empty bands raised by HSE06's shift. Tauc's line is fitted where α is 30,000 to 200,000 per cm, and no gap is given where it ends well below the cells' lowest transitions. The index is at 633 nm, from ε∞ in a finite field, with that spectrum's dispersion.", "check_against_measurements": {"summary": "Against measurements on dense films and bulk glasses of oxides and oxynitrides, this method's mean error, and its root-mean-square error in a change, were: density 1% low and 5% (45 cases); Young's modulus 18% low and 21% (29 cases); index 1% high and 3% (34 cases); dielectric constant κ 3% low and 37% (76 cases); Tauc gap 13% low and 23% (31 cases, and 1 with no value). Over amorphous materials of all sorts, they were 1% high and 2% for 50 bond lengths, and 1% high and 13% for 53 coordination numbers. No formation energy or thermal conductivity was compared.", "properties": {"density": {"bar": "met", "least_change_taken_as_resolved": "12%"}, "Young's modulus": {"bar": "missed, with an error in a change of 21% (23% among films), against a bar of 11% and 64% for predicting no change", "least_change_taken_as_resolved": "26%"}, "refractive index": {"bar": "missed, with an error in a change of 4.1% among films, against a bar of 3.5% and 19% for predicting no change", "least_change_taken_as_resolved": "7%"}, "dielectric constant κ": {"bar": "missed, with an error in a change of 37% (45% among films), against a bar of 15% and 90% for predicting no change", "least_change_taken_as_resolved": "57%"}, "Tauc gap": {"bar": "missed, with an error in a change of 23%, against a bar of 9% and 39% for predicting no change", "least_change_taken_as_resolved": "26%"}, "mean bond length": {"bar": "missed, with an error in a change of 2.7% among films, against a bar of 2% and 22% for predicting no change", "least_change_taken_as_resolved": "4%"}, "mean coordination number": {"bar": "missed, with an error in a change of 13% (15% among films), against a bar of 10% and 69% for predicting no change", "least_change_taken_as_resolved": "17%"}}}, "atoms_in_the_cell": {"Al": 3, "Hf": 19, "Mg": 4, "Nb": 9, "O": 69}, "density_g_per_cm3": 7.167, "youngs_modulus_gpa": 133.73, "mean_coordination": 5.914, "mean_bond_length_angstrom": 2.044, "formation_energy_ev_per_atom": -3.383, "bulk_modulus_gpa": 98.713, "shear_modulus_gpa": 52.476, "failures": [], "structure_from_the_learned_potential": {"cubic_cell_side_angstrom": 10.843, "positions_angstrom": {"Al": [[4.473, 5.533, 7.804], [1.914, 10.839, 10.134], [8.03, 1.663, 2.897]], "Hf": [[0.26, 4.418, 0.717], [9.001, 9.449, 8.204], [10.771, 1.075, 1.797], [4.707, 8.439, 5.937], [4.413, 0.674, 8.567], [5.87, 3.659, 2.514], [0.974, 1.471, 7.204], [1.441, 5.302, 5.542], [2.642, 8.104, 9.213], [5.999, 5.626, 5.07], [9.367, 3.924, 6.504], [9.291, 0.608, 5.513], [7.693, 8.147, 10.741], [6.986, 0.862, 0.045], [5.267, 5.863, 10.743], [6.684, 3.212, 8.124], [3.958, 3.053, 5.857], [8.757, 5.011, 3.427], [9.707, 1.71, 9.32]], "Mg": [[8.127, 4.554, 10.675], [7.288, 6.678, 8.052], [0.65, 2.678, 4.098], [8.715, 9.694, 2.39]], "Nb": [[3.559, 10.79, 3.684], [1.392, 8.881, 6.216], [6.198, 0.341, 5.804], [0.348, 8.259, 1.212], [8.661, 7.813, 5.131], [2.68, 2.443, 0.814], [4.94, 9.396, 1.045], [3.245, 6.975, 2.911], [10.456, 6.43, 8.672]], "O": [[4.039, 6.64, 9.217], [8.947, 7.57, 7.046], [4.829, 4.088, 4.26], [9.249, 4.536, 1.55], [9.795, 0.412, 7.523], [1.758, 8.13, 2.475], [7.255, 8.652, 8.841], [8.056, 2.359, 6.691], [1.689, 0.643, 0.917], [9.295, 6.956, 3.647], [2.978, 8.051, 7.132], [2.904, 10.093, 8.84], [7.267, 6.272, 10.07], [10.026, 5.07, 9.872], [10.437, 4.448, 4.599], [7.694, 3.259, 3.518], [4.278, 0.204, 1.943], [5.364, 4.579, 9.056], [6.837, 7.748, 5.059], [5.477, 9.898, 4.665], [3.088, 5.046, 6.773], [5.551, 6.766, 6.977], [3.011, 9.406, 5.057], [2.027, 3.332, 5.287], [10.694, 9.925, 2.107], [4.192, 8.759, 2.763], [5.517, 4.26, 6.636], [3.955, 5.98, 1.541], [1.056, 2.956, 2.134], [9.188, 8.124, 1.257], [4.046, 2.994, 1.831], [8.028, 2.707, 9.853], [4.361, 6.89, 4.576], [5.118, 10.087, 7.159], [1.322, 6.559, 9.181], [9.171, 9.527, 4.514], [10.594, 2.982, 8.055], [0.533, 6.372, 1.053], [2.115, 5.734, 3.736], [3.243, 1.449, 10.115], [0.737, 7.44, 5.342], [8.571, 10.79, 9.772], [3.571, 8.619, 0.102], [8.729, 0.751, 1.509], [5.346, 10.498, 10.286], [6.986, 9.794, 1.173], [7.496, 0.788, 4.38], [0.755, 0.794, 9.113], [9.845, 1.511, 3.567], [1.13, 9.106, 10.534], [10.533, 2.204, 5.784], [9.553, 7.881, 9.574], [6.555, 1.838, 1.79], [5.885, 7.642, 0.736], [2.105, 3.955, 10.78], [2.976, 1.746, 7.312], [7.73, 10.309, 6.594], [10.474, 2.361, 0.186], [5.873, 1.815, 9.401], [4.458, 1.344, 4.702], [6.301, 4.397, 0.746], [0.369, 8.719, 7.804], [5.478, 1.777, 6.956], [1.976, 0.787, 3.559], [6.732, 5.538, 3.173], [8.054, 5.327, 5.451], [0.703, 10.656, 5.885], [10.773, 5.465, 7.015], [8.096, 4.738, 7.969]]}}, "structure_relaxed_by_dft": {"cubic_cell_side_angstrom": 10.848, "positions_angstrom": {"Al": [[4.518, 5.535, 7.782], [1.904, 10.781, 10.165], [8.01, 1.693, 2.884]], "Hf": [[0.269, 4.458, 0.704], [8.753, 9.512, 8.153], [10.765, 1.091, 1.841], [4.802, 8.405, 5.893], [4.369, 0.674, 8.553], [5.872, 3.692, 2.484], [0.977, 1.391, 7.284], [1.443, 5.306, 5.527], [2.639, 8.055, 9.161], [6.047, 5.608, 5.063], [9.427, 3.965, 6.576], [9.154, 0.764, 5.557], [7.689, 8.166, 10.725], [6.941, 0.9, 0.038], [5.289, 5.88, 10.723], [6.667, 3.213, 8.119], [3.942, 3.093, 5.854], [8.78, 5.037, 3.434], [9.696, 1.679, 9.374]], "Mg": [[8.161, 4.568, 10.666], [7.353, 6.661, 8.046], [0.645, 2.67, 4.127], [8.695, 9.715, 2.349]], "Nb": [[3.507, 10.734, 3.65], [1.54, 8.792, 6.233], [6.065, 0.386, 5.728], [0.364, 8.281, 1.278], [8.66, 7.89, 5.077], [2.665, 2.409, 0.829], [4.929, 9.405, 1.01], [3.277, 6.976, 2.903], [10.637, 6.522, 8.746]], "O": [[4.088, 6.63, 9.186], [8.964, 7.716, 6.972], [4.878, 4.06, 4.263], [9.272, 4.517, 1.567], [9.767, 0.358, 7.509], [1.81, 8.192, 2.503], [7.107, 8.646, 8.823], [8.1, 2.384, 6.625], [1.643, 0.628, 0.924], [9.324, 7.002, 3.618], [3.155, 7.996, 7.111], [2.865, 10.087, 8.804], [7.288, 6.29, 10.058], [10.026, 5.143, 9.907], [10.452, 4.459, 4.668], [7.7, 3.297, 3.494], [4.177, 0.214, 1.912], [5.393, 4.567, 9.045], [6.827, 7.775, 5.015], [5.449, 9.903, 4.58], [3.119, 5.049, 6.749], [5.628, 6.747, 6.95], [3.045, 9.27, 4.992], [2.066, 3.375, 5.208], [10.67, 9.928, 2.159], [4.23, 8.757, 2.725], [5.531, 4.273, 6.633], [3.992, 5.971, 1.532], [1.042, 2.946, 2.158], [9.185, 8.149, 1.208], [4.045, 3.01, 1.816], [8.004, 2.701, 9.844], [4.416, 6.866, 4.532], [5.036, 10.125, 7.086], [1.423, 6.434, 9.512], [9.097, 9.635, 4.525], [10.555, 2.944, 8.107], [0.5, 6.374, 1.214], [2.135, 5.76, 3.727], [3.208, 1.4, 10.124], [0.755, 7.419, 5.337], [8.475, 10.795, 9.772], [3.564, 8.644, 0.052], [8.721, 0.768, 1.506], [5.327, 10.529, 10.275], [6.965, 9.82, 1.155], [7.393, 0.873, 4.37], [0.698, 0.729, 9.178], [9.79, 1.546, 3.613], [1.123, 9.081, 10.58], [10.616, 2.167, 5.832], [9.508, 7.951, 9.457], [6.53, 1.85, 1.795], [5.881, 7.663, 0.703], [2.085, 3.899, 10.773], [2.958, 1.79, 7.333], [7.604, 10.406, 6.596], [10.454, 2.364, 0.214], [5.83, 1.831, 9.385], [4.362, 1.303, 4.722], [6.334, 4.415, 0.718], [0.766, 8.309, 7.937], [5.457, 1.818, 6.94], [1.904, 0.714, 3.571], [6.772, 5.562, 3.159], [8.092, 5.369, 5.46], [0.877, 10.544, 6.098], [0.014, 5.477, 7.116], [8.103, 4.725, 7.965]]}}, "run_times": ["melt and quench on the learned potential PET-MAD-S 1.6 (with VASP's single points, to correct its pressure), 6 runs (98 to 104 atoms): 3,915 to 9,745 s each on 4 vCPUs (AMD EPYC, Intel Xeon).", "r²SCAN+rVV10 relaxation in VASP, 6 runs (98 to 104 atoms): 303 to 1,002 s each on 16 vCPUs (AMD EPYC, Intel Xeon).", "r²SCAN response to a field in VASP, 4 runs (98 to 104 atoms): 1,710 to 3,295 s each on 16 vCPUs (AMD EPYC).", "r²SCAN+rVV10 force constants in VASP, 4 runs (98 to 104 atoms): 604 to 1,312 s each on 16 vCPUs (AMD EPYC, Intel Xeon).", "r²SCAN+rVV10 elastic constants in VASP, 6 runs (98 to 104 atoms): 1,040 to 1,584 s each on 16 vCPUs (AMD EPYC, Intel Xeon).", "HSE06 levels in VASP, 4 runs (98 to 104 atoms): 202 to 304 s each on 16 vCPUs (AMD EPYC, Intel Xeon).", "r²SCAN optical spectrum in VASP, 4 runs (98 to 104 atoms): 876 to 1,064 s each on 16 vCPUs (AMD EPYC, Intel Xeon)."]}